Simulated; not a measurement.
{"subject": "A step of wet etching: the Mo–O bond of MoO₂(OH)–OMoO₂OH, attacked in water by HCl, with 3 further water molecules", "context": "The cluster is a free molecule that stands for one site of MoO₃, as on the metal in an oxidising bath, with no lattice to hold it. A metal starts with at most four neighbours here, fewer than it has in many solids, and so may react far more easily than its film. Its levels include its uptake of water, which is taken to be fast, so they aren't like for like with a nonmetal's. It can take up only the case's own few waters, which it shares with any second metal, so it may still have too few. The etchant is met in hydrochloric acid and the SC-2 clean. Clusters and etchants are crossed systematically, so this needn't be a workable etch, and one step's rate isn't a film's etch rate.", "cluster_smiles": "[O]=[Mo](=[O])([OH])[O:2][Mo:1](=[O])(=[O])[OH]", "etchant_smiles": "[ClH:3]", "numbered_atoms": "1 is the centre, 2 leaves it, and 3 or an atom like it attacks. Protons on N, O, S and halogens are free to move, so the names are of the starting forms.", "total_charge": 0, "method": {"search": "A learned potential (OrbMol-v2), with a correction for the solvent that we fitted to DFT, searched at random for the complexes, intermediates and saddles, with protons passing directly or by way of the other molecules. It kept only paths on which the named etchant breaks the named bond, though a water may bind the centre too, and which leave the cluster's other bonds whole. So an attack by another of the molecules, on another bond or on a capping group may be faster. It also left out structures with a further bridge to a metal, which can be much lower. Most of that search ran on a quicker network that we taught to copy the potential, which then refined the lowest. A second search tried more of the waters on each metal, and other ways of sharing them and their protons, at the minima and saddles of the likelier paths, and a third did so again at those that then seemed to decide the barrier. DFT converged those that seemed clearly lower, and ωB97M-V chose among them. B3LYP-D4 binds each of a metal's ligands about 10 kJ/mol more weakly than ωB97M-V. That, and its liking for H₃O⁺, were then allowed for in choosing those forms, the paths and the side wells. All structures are closed shells, so no path by way of radicals, or of the solid's own electrons and holes, was searched.", "structures_and_vibrations": "B3LYP-D4 in PySCF, in a C-PCM continuum of water with SMD's radii (but at least 2 Å for metals), then converged the lowest candidates, followed each saddle downhill to both its ends by relaxations in short steps, and gave the vibrations, by differences of its forces. Its basis is def2-SVP on H to F, and def2-TZVP on heavier atoms without the main groups' f functions, with diffuse functions on N, chalcogens and halogens. Every structure, vibration and energy here is from DFT or beyond. ", "energies": "Final energies are single points by PySCF, in the def2-TZVPD basis with density fitting, in SMD's continuum of water at 25 °C, with SMD18's radii for Br and I and at least 2 Å for each metal. Elements past Kr have def2's scalar-relativistic core potentials, and there is no other relativity, no spin–orbit coupling and no counterpoise correction. The second continuum is C-PCM, with 1.2 times the van der Waals radii (1.32 Å for H, and at least 2.4 Å for metals) and no surface tensions. The values in a vacuum are on the same structures. There most ions with two or more negative charges don't bind their last electrons, which only the basis holds in. CCSD(T) is a composite estimate of its basis limit in a vacuum, with ωB97M-V's solvation energy added: Hartree–Fock in quadruple zeta, MP2's correlation extrapolated from triple and quadruple zeta (both by PySCF), and Psi4's DLPNO-CCSD(T) less its local MP2 in triple zeta, with its normal cut-offs, but for a tight one on pairs and looser ones on triples. The bases are jun-cc-pV(n+d)Z for H, B to F and Al to Cl, cc-pwCVnZ for the d block, and aug-cc-pwCVnZ less its highest diffuse shell for the heavier p block, with core potentials from Cu on. The d block's outer cores and the heavier p block's d shells are correlated, and other cores are frozen. On 14 small reactions of ours, the local approximation was 0.014 eV (0.6% of their mean size) from canonical CCSD(T) on average, and at most 0.04 eV (3%), and bound every complex a little too weakly.", "charges_and_bond_orders": "Charges, Wiberg's bond orders (both in intrinsic atomic orbitals) and frontier levels are ωB97M-V's in SMD. Atoms are numbered by their lines in that point's own structure, and angles are in degrees.", "free_energies": "A free energy adds to each method's energy the zero-point and thermal terms of a rigid rotor and harmonic oscillator, with Grimme's free-rotor entropy for soft modes, at 1 mol/L. Each state is the lowest arrangement that was found for it, with no symmetry number or entropy of conformers, so values are for one bond. Changes of conformer and of hydrogen bonds, the moves of protons away from an intermediate's centre or within the reactants' and products' complexes, and a metal's uptake of water are all taken to be fast.", "barriers_and_rates": "The barrier is the largest rise in free energy along the path, from the separate reactants, their complex, or any intermediate that is reached before that rise's top. B3LYP-D4, with estimated thermal terms, judges which minima off the path are so reached. But where such a minimum seemed deep enough to raise the barrier, and its way in lay within about 30 kJ/mol of that top, ωB97M-V at 25 °C settles it for all methods. Every method's barrier is along the path that is lowest by ωB97M-V, which needn't be its own lowest. Rates are Eyring's, with no tunnelling or recrossing. The continuum is that of pure water at 25 °C at every temperature, which is a rough stand-in for a hot or concentrated bath, and its own entropy is counted in the energy. Bringing molecules together costs a gas's entropy here, so a barrier from the separate reactants probably grows too fast with temperature, by roughly 15 kJ/mol in 100 K, and these rates give no reliable activation energy."}, "known_errors": "These calculations missed their check against measurements, in every method. On 31 measured rates of molecules in water, ωB97M-V's barriers are 13 kJ/mol (17%) off on average, which is over a hundredfold in rate. It orders 49 of 53 clearly different pairs of molecules' rates rightly, but its differences are about as far off as the measured ones are large. Against 19 etch rates of Si, Ge and their compounds, each taken as one site's barrier, it's 27 kJ/mol (30%) off, and orders only 16 of 21 clear pairs rightly, so it doesn't predict selectivities. Its 22 activation energies are 30 kJ/mol (51%) too low on average. No molecule tested an oxidation, fluoride's attack on Si, or any bond of Si or Ge but Si–O, and nothing tested HfO₂, ZrO₂, a low-k film or any III–V compound but AlN. For metals, ωB97M-V's barriers are 15 kJ/mol (29%) too low on average for eight exchanges on dissolved Al and Ga. Against nine etch rates of metals' oxides they are 44 (54%) too low, and order only 8 of 14 clear pairs rightly. In our own tests, three new searches in place of the one, with an earlier and less thorough way of following them up, moved 102 barriers by 4 kJ/mol (6%) on average, 13 of them by over 10, and by at most 26. Converging and vibrating the structures again in a triple-zeta basis on every atom moved 21 smaller cases' barriers by 1.2 kJ/mol (1.4%) on average, and by at most 4. The forces leave out the grid's response. Adding it, on a finer grid, moved 34 structures' free energies by 0.3 kJ/mol on average (0.4% of a typical barrier), and by at most 3.", "separate_reactants": {"about": "The zero of every level is the cluster alone at 1 mol/L, and the etchant together with its waters at 1 mol/L, each in the continuum. That leaves out the coming together of Cl⁻ and H₃O⁺ from a dilute bath, whose free energy is +22 kJ/mol by ωB97M-V at 1 mol/L, from three waters round each. Its metal has taken up no more water there, so the other levels include any that it then binds.", "cluster": {"centre": "Mo6", "centre's_charge": 1.97, "centre's_neighbours": [{"atoms": "Mo6–O5", "group": "O(Mo), which leaves", "length_ang": 1.88, "bond_order": 0.76, "charge": -0.8, "hydrogen_bonds_accepted": 0}, {"atoms": "Mo6–O7", "group": "O", "length_ang": 1.697, "bond_order": 1.72, "charge": -0.62, "hydrogen_bonds_accepted": 0, "angle_from_the_leaving_atom": 110}, {"atoms": "Mo6–O8", "group": "O", "length_ang": 1.695, "bond_order": 1.73, "charge": -0.61, "hydrogen_bonds_accepted": 0, "angle_from_the_leaving_atom": 108}, {"atoms": "Mo6–O9", "group": "OH", "length_ang": 1.867, "bond_order": 0.87, "charge": -0.77, "hydrogen_bonds_accepted": 0, "angle_from_the_leaving_atom": 111}], "highest_filled_eV": -11.493, "lowest_empty_eV": -0.696, "imaginary_modes_counted_as_real_per_cm": ["28i"]}, "etchant_with_its_waters": {"molecules": "Cl⁻ + H₃O⁺ + 2 H₂O", "highest_filled_eV": -9.665}}, "mechanism": "binding first: the metal takes a new group, beside its waters or in place of one, and the bond breaks afterwards", "lowest_path_found": [{"point": "the reactants' complex", "molecules": "Mo₂H₇O₉⁺ + Cl⁻ + H₂O", "free_energy_at_25_C_kJ_per_mol": {"ωB97M-V": -10.7, "PBE0-D3(BJ)": 1.8, "r²SCAN-D4": -6.9, "LC-ωPBE-D3(BJ)": -9.2, "ωB97M-V in C-PCM": -13.8}, "energy_without_thermal_terms_by_ωB97M-V_kJ_per_mol": -85.7, "centre": "Mo6", "centre's_charge": 1.95, "centre's_neighbours": [{"atoms": "Mo6–O5", "group": "O(Mo), which leaves", "length_ang": 1.864, "bond_order": 0.82, "charge": -0.78, "hydrogen_bonds_accepted": 0}, {"atoms": "Mo6–O7", "group": "O", "length_ang": 1.702, "bond_order": 1.71, "charge": -0.63, "hydrogen_bonds_accepted": 0, "angle_from_the_leaving_atom": 110}, {"atoms": "Mo6–O8", "group": "O", "length_ang": 1.704, "bond_order": 1.67, "charge": -0.65, "hydrogen_bonds_accepted": 0, "angle_from_the_leaving_atom": 109}, {"atoms": "Mo6–O9", "group": "OH", "length_ang": 1.861, "bond_order": 0.89, "charge": -0.77, "hydrogen_bonds_accepted": 0, "angle_from_the_leaving_atom": 110}]}, {"point": "saddle 1", "what": "Between the two ends of its descents, Mo6–Cl10 forms.", "unstable_mode_per_cm": "137i", "that_mode_mostly_changes": ["Mo6–Cl10"], "free_energy_at_25_C_kJ_per_mol": {"ωB97M-V": 5.4, "PBE0-D3(BJ)": 23.9, "r²SCAN-D4": 13.4, "LC-ωPBE-D3(BJ)": 9.4, "ωB97M-V in C-PCM": -14.0}, "energy_without_thermal_terms_by_ωB97M-V_kJ_per_mol": -69.1, "centre": "Mo6", "centre's_charge": 1.89, "centre's_neighbours": [{"atoms": "Mo6–O5", "group": "O(Mo), which leaves", "length_ang": 1.892, "bond_order": 0.73, "charge": -0.77, "hydrogen_bonds_accepted": 0}, {"atoms": "Mo6–O7", "group": "O", "length_ang": 1.697, "bond_order": 1.75, "charge": -0.58, "hydrogen_bonds_accepted": 0, "angle_from_the_leaving_atom": 101}, {"atoms": "Mo6–O8", "group": "OH", "length_ang": 1.905, "bond_order": 0.77, "charge": -0.78, "hydrogen_bonds_accepted": 1, "angle_from_the_leaving_atom": 124}, {"atoms": "Mo6–O9", "group": "O", "length_ang": 1.697, "bond_order": 1.73, "charge": -0.61, "hydrogen_bonds_accepted": 0, "angle_from_the_leaving_atom": 111}, {"atoms": "Mo6–Cl10", "group": "Cl", "length_ang": 2.965, "bond_order": 0.17, "charge": -0.71, "hydrogen_bonds_accepted": 2, "angle_from_the_leaving_atom": 78}]}, {"point": "intermediate 1", "what": "an intermediate with the bond whole, and a new group other than water on the metal", "molecules": "Mo₂H₅O₈Cl + 2 H₂O", "free_energy_at_25_C_kJ_per_mol": {"ωB97M-V": -19.1, "PBE0-D3(BJ)": -9.5, "r²SCAN-D4": -14.2, "LC-ωPBE-D3(BJ)": -16.5, "ωB97M-V in C-PCM": -41.4}, "energy_without_thermal_terms_by_ωB97M-V_kJ_per_mol": -90.7, "centre": "Mo6", "centre's_charge": 1.77, "centre's_neighbours": [{"atoms": "Mo6–O5", "group": "O(Mo), which leaves", "length_ang": 1.944, "bond_order": 0.62, "charge": -0.78, "hydrogen_bonds_accepted": 0}, {"atoms": "Mo6–O7", "group": "O", "length_ang": 1.697, "bond_order": 1.8, "charge": -0.54, "hydrogen_bonds_accepted": 0, "angle_from_the_leaving_atom": 98}, {"atoms": "Mo6–O8", "group": "O", "length_ang": 1.695, "bond_order": 1.8, "charge": -0.54, "hydrogen_bonds_accepted": 0, "angle_from_the_leaving_atom": 100}, {"atoms": "Mo6–O9", "group": "OH₂", "length_ang": 2.319, "bond_order": 0.21, "charge": -0.75, "hydrogen_bonds_accepted": 0, "angle_from_the_leaving_atom": 78}, {"atoms": "Mo6–Cl10", "group": "Cl", "length_ang": 2.4, "bond_order": 0.61, "charge": -0.5, "hydrogen_bonds_accepted": 0, "angle_from_the_leaving_atom": 155}, {"atoms": "Mo6–O11", "group": "OH₂", "length_ang": 2.301, "bond_order": 0.21, "charge": -0.76, "hydrogen_bonds_accepted": 0, "angle_from_the_leaving_atom": 82}]}, {"point": "saddle 2", "what": "Between the two ends of its descents, Mo6–O5 breaks and H17 moves from O8 to O3.", "unstable_mode_per_cm": "42i", "that_mode_mostly_changes": ["O5–Mo6"], "free_energy_at_25_C_kJ_per_mol": {"ωB97M-V": 21.7, "PBE0-D3(BJ)": 35.0, "r²SCAN-D4": 20.5, "LC-ωPBE-D3(BJ)": 27.5, "ωB97M-V in C-PCM": -10.8}, "energy_without_thermal_terms_by_ωB97M-V_kJ_per_mol": -44.9, "centre": "Mo6", "centre's_charge": 1.79, "centre's_neighbours": [{"atoms": "Mo6–O5", "group": "O(Mo), which leaves", "length_ang": 2.766, "bond_order": 0.08, "charge": -0.63, "hydrogen_bonds_accepted": 0}, {"atoms": "Mo6–O7", "group": "O", "length_ang": 1.706, "bond_order": 1.65, "charge": -0.61, "hydrogen_bonds_accepted": 1, "angle_from_the_leaving_atom": 77}, {"atoms": "Mo6–O8", "group": "OH", "length_ang": 1.826, "bond_order": 1.02, "charge": -0.73, "hydrogen_bonds_accepted": 0, "angle_from_the_leaving_atom": 76}, {"atoms": "Mo6–O9", "group": "O", "length_ang": 1.694, "bond_order": 1.76, "charge": -0.57, "hydrogen_bonds_accepted": 0, "angle_from_the_leaving_atom": 176}, {"atoms": "Mo6–Cl10", "group": "Cl", "length_ang": 2.311, "bond_order": 0.72, "charge": -0.42, "hydrogen_bonds_accepted": 0, "angle_from_the_leaving_atom": 75}], "other_changing_bonds": [{"atoms": "O3–H17", "length_ang": 1.455, "bond_order": 0.21}, {"atoms": "O8–H17", "length_ang": 1.047, "bond_order": 0.62}], "other_imaginary_modes_counted_as_real_per_cm": ["22i"]}, {"point": "the products' complex", "molecules": "MoH₇O₆⁺ + MoO₃Cl⁻ + H₂O", "free_energy_at_25_C_kJ_per_mol": {"ωB97M-V": 3.9, "PBE0-D3(BJ)": 15.2, "r²SCAN-D4": 7.4, "LC-ωPBE-D3(BJ)": 8.4, "ωB97M-V in C-PCM": -21.1}, "energy_without_thermal_terms_by_ωB97M-V_kJ_per_mol": -64.2, "centre": "Mo6", "centre's_charge": 1.76, "centre's_neighbours": [{"atoms": "Mo6–O5", "group": "O(Mo), which leaves", "length_ang": 3.894, "bond_order": 0, "charge": -0.57, "hydrogen_bonds_accepted": 0}, {"atoms": "Mo6–O7", "group": "O", "length_ang": 1.732, "bond_order": 1.49, "charge": -0.71, "hydrogen_bonds_accepted": 1}, {"atoms": "Mo6–O8", "group": "O", "length_ang": 1.74, "bond_order": 1.44, "charge": -0.72, "hydrogen_bonds_accepted": 1}, {"atoms": "Mo6–O9", "group": "O", "length_ang": 1.717, "bond_order": 1.61, "charge": -0.69, "hydrogen_bonds_accepted": 0}, {"atoms": "Mo6–Cl10", "group": "Cl", "length_ang": 2.316, "bond_order": 0.69, "charge": -0.45, "hydrogen_bonds_accepted": 0}]}], "barrier": {"at_25_C_kJ_per_mol": {"ωB97M-V": 40.7, "PBE0-D3(BJ)": 44.4, "r²SCAN-D4": 34.7, "LC-ωPBE-D3(BJ)": 44.0, "ωB97M-V in C-PCM": 30.6}, "range_over_the_methods_kJ_per_mol": 13.8, "that_range_as_percent_of_ωB97M-V's_barrier": 34, "by_ωB97M-V_it_runs": "from intermediate 1 to saddle 2", "its_parts_by_ωB97M-V_kJ_per_mol": {"energy_in_a_vacuum": 40.5, "the_continuum": 5.3, "zero_point_energy": -6.1, "thermal_enthalpy": -1.6, "minus_T_times_entropy": 2.6}, "the_same_rise_by_the_structures'_B3LYP-D4_kJ_per_mol": 52.3}, "rates": [{"celsius": 25, "barrier_by_ωB97M-V_kJ_per_mol": 40.7, "log10_of_the_rate_per_second_with_1_mol_per_L_of_etchant_with_its_parts_together": {"ωB97M-V": 5.7, "PBE0-D3(BJ)": 5.0, "r²SCAN-D4": 6.7, "LC-ωPBE-D3(BJ)": 5.1, "ωB97M-V in C-PCM": 7.4}}, {"celsius": 80, "barrier_by_ωB97M-V_kJ_per_mol": 41.2, "log10_of_the_rate_per_second_with_1_mol_per_L_of_etchant_with_its_parts_together": {"ωB97M-V": 6.8, "PBE0-D3(BJ)": 6.2, "r²SCAN-D4": 7.7, "LC-ωPBE-D3(BJ)": 6.3, "ωB97M-V in C-PCM": 8.3}}], "net_reaction": {"about": "That bond's reaction with the neutral reagent, between separate molecules in the continuum with no explicit water, each at 1 mol/L but for water, which is pure. Against eight measured equilibria, ωB97M-V's net reactions are 28 kJ/mol (109%) too favourable for the four in which HF replaces a borate's OH, and 6 (47%) off on average for the rest.", "smiles": "Cl + [O]=[Mo](=[O])([OH])[O][Mo](=[O])(=[O])[OH] >> [O]=[Mo](=[O])([OH])[Cl] + [O]=[Mo](=[O])([OH])[OH]", "free_energy_at_25_C_kJ_per_mol": {"ωB97M-V": -11.8, "PBE0-D3(BJ)": -12.9, "r²SCAN-D4": -12.8, "LC-ωPBE-D3(BJ)": -4.0, "CCSD(T)": -7.6, "ωB97M-V in C-PCM": -15.2}, "energy_without_thermal_terms_by_ωB97M-V_kJ_per_mol": -9.3}, "other_saddles_or_held_points": {"about": "These are the structures' own B3LYP-D4 energies, with no thermal terms, above the reactants' complex. None is on the paths above.", "list": [{"between": ["intermediate 1", "an intermediate with the bond whole, and a new group other than water on the metal"], "is_a_saddle": true, "energy_kJ_per_mol": 22.5, "changing_bonds_ang": ["O–H 1.15", "O–H 1.28"]}, {"between": ["the products' complex", "a side reaction's product"], "is_a_saddle": true, "energy_kJ_per_mol": 25.3, "changing_bonds_ang": ["Mo–O 2.87"]}, {"between": ["the products' complex", "an intermediate with the bond whole, and a new group other than water on the metal"], "is_a_saddle": true, "energy_kJ_per_mol": 35.9, "changing_bonds_ang": ["O–Mo 3.15"]}, {"between": ["an intermediate with the bond whole, and a new group other than water on the metal", "a side reaction's product"], "is_a_saddle": true, "energy_kJ_per_mol": 53.5, "changing_bonds_ang": ["O–H 1.30", "Mo–O 2.38", "O–H 1.13", "O–H 1.60"]}, {"between": ["the reactants' complex", "an intermediate with the bond whole, and a new group other than water on the metal"], "is_a_saddle": true, "energy_kJ_per_mol": 59.1, "changing_bonds_ang": ["O–Mo 1.98", "O–H 1.37", "Mo–Cl 2.56", "O–H 1.09"]}, {"between": ["the reactants' complex", "the products' complex"], "is_a_saddle": true, "energy_kJ_per_mol": 73.2, "changing_bonds_ang": ["O–Mo 2.19", "O–H 1.42", "Mo–Cl 2.58", "O–H 1.07"]}, {"between": ["the reactants' complex", "a side reaction's product"], "is_a_saddle": true, "energy_kJ_per_mol": 74.7, "changing_bonds_ang": ["O–H 1.06", "Mo–Cl 3.22", "Cl–H 1.78"]}]}, "starts_in_the_search": 30607, "series": ["MO₂(OH)–OMO₂OH, in which what changes is the element M", "MoO₂(OH)–OMoO₂OH with each etchant"], "structures_ang": {"the separate cluster": ["O 0.013 0.832 -2.370", "Mo 0.244 -0.690 -1.662", "O 1.974 -1.318 -1.981", "O -0.847 -1.778 -2.377", "O -0.124 -0.597 0.179", "Mo -0.273 0.577 1.640", "O 0.750 1.913 1.423", "O 0.221 -0.248 3.037", "O -2.016 1.222 1.820", "H 2.702 -0.685 -2.125", "H -2.645 0.774 2.417"], "the reactants' complex": ["O -0.329 -0.874 2.895", "Mo 0.648 -0.345 1.618", "O 2.220 -0.395 2.242", "O -1.209 -0.580 0.292", "O 0.277 1.526 1.624", "Mo -0.782 2.791 0.756", "O -0.544 4.327 1.450", "O -2.421 2.360 0.935", "O -0.330 2.887 -1.047", "Cl -0.684 0.252 -2.667", "O 0.875 -2.230 0.696", "O 0.082 -2.718 -1.685", "O 1.562 0.181 -0.455", "H -1.989 -0.132 0.661", "H -0.539 2.113 -1.638", "H -0.185 -1.877 -2.116", "H -1.152 -0.294 -0.653", "H 0.510 -2.410 -0.254", "H 1.786 -2.571 0.713", "H -0.715 -3.273 -1.699", "H 0.944 0.199 -1.224", "H 1.973 1.062 -0.444"], "saddle 1": ["O 1.276 2.109 0.381", "Mo -0.234 0.806 1.540", "O -1.041 -0.497 2.259", "O -0.589 2.142 2.526", "O -1.213 1.127 -0.024", "Mo -1.955 0.366 -1.589", "O -3.442 -0.211 -1.010", "O -1.332 -1.245 -2.393", "O -2.338 1.574 -2.718", "Cl 0.835 0.915 -2.430", "O 1.564 0.482 2.715", "O 0.964 -0.697 0.345", "O -0.490 -2.831 -0.196", "H 2.207 -0.128 2.308", "H -0.530 -1.140 -2.938", "H -0.857 -2.474 -1.033", "H 2.056 1.276 2.991", "H 2.208 2.082 0.657", "H 0.457 -1.555 0.200", "H 1.182 -0.375 -0.556", "H 0.002 -3.627 -0.449", "H 1.270 1.901 -0.586"], "intermediate 1": ["O 2.967 0.915 2.412", "Mo 1.605 0.215 1.662", "O 0.198 0.695 2.523", "O 1.811 -1.626 1.713", "O 1.488 0.795 -0.075", "Mo 0.837 0.512 -1.884", "O 1.880 1.586 -2.683", "O 1.475 -1.025 -2.204", "O -0.445 2.308 -1.171", "Cl -0.814 0.521 -3.626", "O -0.866 -0.570 -0.777", "O -0.218 -2.881 0.587", "O -1.911 1.345 0.857", "H -2.782 1.602 1.195", "H -1.001 2.734 -1.844", "H -1.047 2.106 -0.407", "H -1.395 -0.017 -0.158", "H -0.927 -3.232 1.150", "H 0.047 -3.619 0.014", "H 1.041 -2.180 1.374", "H -1.324 1.209 1.631", "H -0.620 -1.392 -0.290"], "saddle 2": ["O -0.644 0.789 2.995", "Mo 0.017 0.179 1.552", "O -1.313 0.766 0.215", "O 1.817 0.024 2.203", "O -0.527 -1.443 1.429", "Mo -1.648 -2.823 -0.690", "O -0.016 -2.677 -1.164", "O -2.524 -1.221 -0.680", "O -2.416 -3.705 -1.916", "Cl -1.924 -4.220 1.131", "O 1.163 2.121 -1.727", "O 1.260 -0.289 -0.409", "O 0.753 2.276 0.947", "H 2.460 -0.266 1.534", "H 1.951 2.501 -2.149", "H 0.417 2.374 -2.294", "H -2.061 -0.333 -0.375", "H -1.384 1.684 -0.087", "H 1.227 0.444 -1.064", "H 0.882 -1.083 -0.839", "H 1.569 2.532 1.408", "H 0.942 2.372 -0.022"], "the products' complex": ["O -0.276 1.249 3.045", "Mo 0.241 0.329 1.715", "O -1.622 0.527 0.672", "O 2.109 0.440 2.004", "O -0.171 -1.278 2.071", "Mo -1.919 -2.885 -1.015", "O -0.454 -2.224 -1.660", "O -2.793 -1.631 -0.182", "O -2.883 -3.503 -2.294", "Cl -1.408 -4.590 0.467", "O 1.739 1.875 -1.689", "O 0.916 -0.335 -0.323", "O 0.358 2.322 0.581", "H 2.672 -0.171 1.497", "H 2.686 2.078 -1.754", "H 1.355 2.137 -2.542", "H -2.069 -0.303 0.313", "H -1.673 1.227 -0.001", "H 1.249 0.339 -0.961", "H 0.378 -0.998 -0.827", "H 0.665 3.060 1.133", "H 0.899 2.335 -0.250"]}, "run_times": ["search by a learned potential (OrbMol-v2) plus a model of solvation, 9 runs (11 to 22 atoms): 103 to 1,369 s each on 16 vCPUs (AMD EPYC, Intel Xeon).", "convergence of saddles, with the descents to their ends, by B3LYP-D4 in C-PCM water, in PySCF, 27 runs (22 atoms): 260 to 3,911 s each on 8 vCPUs (AMD EPYC, Intel Xeon).", "relaxation of the lowest candidates by B3LYP-D4 in C-PCM water, in PySCF, 10 runs (11 to 22 atoms): 180 to 936 s each on 8 vCPUs (AMD EPYC, Intel Xeon).", "vibrations by B3LYP-D4 in C-PCM water, in PySCF, 7 runs (11 to 22 atoms): 165 to 1,650 s each on 16 vCPUs (AMD EPYC, Intel Xeon).", "def2-TZVPD single points in PySCF, in four functionals in SMD water, and in ωB97M-V also in C-PCM and a vacuum, 12 runs (22 atoms): 719 to 1,146 s each on 8 vCPUs (AMD EPYC, Intel Xeon).", "relaxation of the lowest candidates by B3LYP-D4 in C-PCM water, in PySCF, 4 runs (2 to 11 atoms): 16 to 324 s each on 4 vCPUs (AMD EPYC).", "vibrations by B3LYP-D4 in C-PCM water, in PySCF, 4 runs (2 to 11 atoms): 7 to 170 s each on 4 vCPUs (AMD EPYC).", "search by a learned potential (OrbMol-v2) plus a model of solvation, 3 runs (2 to 7 atoms): 9 to 157 s each on 4 vCPUs (AMD EPYC, Intel Xeon).", "def2-TZVPD single points in PySCF, in four functionals in SMD water, and in ωB97M-V also in C-PCM and a vacuum, 5 runs (2 to 11 atoms): 9 to 608 s each on 4 vCPUs (AMD EPYC, Intel Xeon)."]}